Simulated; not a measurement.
{"formula": "Ag2SnTeO6", "space_group": "C2/m", "property": "effective masses", "method": {"name": "r²SCAN without spin–orbit coupling or phonons, as the bare bands' conductivity masses, averaged over each edge's carriers at 300 K", "program": "The DFT code and BoltzTraP2 26.3.1", "known_error": "Our tests don't cover masses that fail their checks, or that are from a gap under 0.1 eV."}, "notes": ["Carrier masses, by BoltzTraP2 on the DFT code's bands in r²SCAN without spin–orbit coupling, whose gap is 0.09 eV. They are averaged over the carriers in all of a band edge's valleys at 300 K, with one relaxation time. Below, k is in the reciprocal axes of the conventional cell. The figures in these notes are only a guide, and aren't given as values.", "The remaining notes are on the crystal's structure and ground state.", "The ground state's two gaps alone don't show whether spin–orbit coupling has inverted the bands.", "r²SCAN puts Cu's and Ag's filled d levels too high, so such a compound's gap is typically 0.8 to 1.5 eV too narrow, and can close."], "caution": "Some of these results are doubtful; see the notes after them.", "structure": {"cell": {"a": 9.525, "b": 5.589, "c": 5.535, "beta": 125.44}, "sites": [["Ag", "4i", 0.2501, 0, 0.7432], ["Sn", "2a", 0, 0, 0], ["Te", "2d", 0, 0.5, 0.5], ["O", "4i", 0.2589, 0, 0.164], ["O", "8j", 0.0507, 0.2573, 0.311]], "relaxed_in": "r²SCAN", "starting_structure": "a calculated one from the Open Quantum Materials Database"}, "values": {"electron_mass_mₑ": null, "hole_mass_mₑ": null}, "ground_state": {"method": "r²SCAN", "program": "dft", "energy_above_hull_meV_per_atom": 71, "magnetic_order": "none"}, "notes_on_the_results": {"notes": ["Electrons, whose edge lies at Γ: 0.30 mₑ along b and 0.29 across that direction, with a harmonic mean of 0.29. Their density-of-states mass, with all bands and valleys, is 0.28 mₑ. At the edge's own wavevector, the next band lies 3.90 eV higher. Among the states within 0.1 eV of the edge, that vertical distance falls to about 3.81 eV.", "Holes, whose edge lies at a point near k = (0.52, 0, 0.18): 1.94 mₑ along b, 5.13 at 26° from the normal to the ab plane and 20.3 at 7° from [10−1], with a harmonic mean of 3.94. Their density-of-states mass, with all bands and valleys, is 7.82 mₑ. At the edge's own wavevector, the next band lies 0.19 eV lower. Among the states within 0.1 eV of the edge, that vertical distance falls to about 0.05 eV.", "With a gap under 0.1 eV the masses are unsure, since a slight error in the levels could close it, or change a light mass greatly.", "The remaining notes are on the crystal's structure and ground state.", "The crystal's relaxation began in space group P2_1/c with 20 atoms in the primitive cell, and ended within 0.03 Å of the higher symmetry of space group C2/m."]}, "run_times": {"this_property": ["r²SCAN single point with band energies, 5 runs (10 atoms, 7×7×7 k-mesh): from 9 s (bands at 121 k-points) to 14 s (bands at 320 k-points) on 16 vCPUs (AMD EPYC), summing to 54 s.", "r²SCAN single point with band energies (10 atoms, 7×7×7 k-mesh, bands at 1 k-point): 11 s on 4 vCPUs (AMD EPYC).", "BoltzTraP2, band interpolation and Boltzmann transport (10 atoms, 7 bands, 638 irreducible k-points): 11 s on 4 vCPUs (AMD EPYC).", "Together these used 16 vCPU-minutes."]}}